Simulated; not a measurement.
{"formula": "C14H12BrNO2", "space_group": "Pc", "property": "orbital make-up of the electronic states", "method": {"name": "r²SCAN+rVV10, with Löwdin's projections of the states", "program": "our DFT code", "known_error": "In our tests on 61 crystals, our DFT code and VASP agreed within 0.05 eV on a centre and 1 point on a share nine times in ten, but another choice of orbitals often changes a share by 10 to 60% of itself, and typically moves a centre by 0.1 eV, or by 0.3 for an early metal's d and 0.7 for a metal's p."}, "notes": ["Our DFT code projects the states on free atoms' orbitals, made orthogonal by Löwdin's method, and our own script averages over energy, so counts and shares are approximate.", "A shell's centre is the mean energy of the middle 80% of its filled states, over all its element's atoms, and its marks are the means around their 10% and 90% points. Its count includes its share of the bonds, so a formally empty shell has one too.", "What a shell has below the lowest energy that is counted, as in the 2s bands of N, O and F, is left out, so its count can be short.", "Energies are from the valence-band top, and states are counted down to −12 eV. A shell may have gaps between its marks, so its centre is a mean and needn't be a level. Weight in a distant band can pull a mark far out, and the centre too.", "The shares of the highest filled and the lowest empty state are means over any states that are degenerate with them. Those within 0.3 eV can differ, since a flatter band nearby can outweigh that state.", "The rest of the states lies in shells that aren't named, such as most elements' outer s, or in no orbital, as between the atoms.", "These states are calculated without spin–orbit coupling, which would split Br 4p.", "The remaining notes are on the crystal's structure and ground state.", "In a crystal of molecules, the gap in r²SCAN+rVV10 was typically 35 to 45% narrower than by G₀W₀ in our tests."], "structure": {"cell": {"a": 12.549, "b": 4.339, "c": 11.818, "beta": 113.32}, "sites": [["C", "2a", 0, 0.018, 0], ["C", "2a", 0.0054, 0.1415, 0.8927], ["C", "2a", 0.1576, 0.3159, 0.5454], ["C", "2a", 0.2423, 0.4708, 0.123], ["C", "2a", 0.2421, 0.3726, 0.237], ["C", "2a", 0.3279, 0.3611, 0.0853], ["C", "2a", 0.3278, 0.1703, 0.31], ["C", "2a", 0.4139, 0.1641, 0.1595], ["C", "2a", 0.4137, 0.0678, 0.2726], ["C", "2a", 0.5903, 0.0967, 0.6954], ["C", "2a", 0.828, 0.3185, 0.9608], ["C", "2a", 0.8323, 0.4421, 0.8545], ["C", "2a", 0.9102, 0.1115, 0.0344], ["C", "2a", 0.9225, 0.3508, 0.8218], ["H", "2a", 0.0751, 0.0794, 0.8649], ["H", "2a", 0.1109, 0.378, 0.7094], ["H", "2a", 0.1625, 0.2663, 0.4571], ["H", "2a", 0.3283, 0.4354, -0.0021], ["H", "2a", 0.3279, 0.0917, 0.3971], ["H", "2a", 0.4789, 0.0896, 0.8318], ["H", "2a", 0.5634, 0.3288, 0.7095], ["H", "2a", 0.6318, -0.0167, 0.785], ["H", "2a", 0.6512, 0.11, 0.651], ["H", "2a", 0.7685, 0.392, 0.2993], ["H", "2a", 0.9055, 0.0172, 0.1171], ["H", "2a", 0.9285, 0.4502, 0.7403], ["O", "2a", 0.1601, 0.4723, 0.2747], ["O", "2a", 0.4947, 0.0783, 0.1152], ["N", "2a", 0.0797, 0.1937, 0.5776], ["Br", "2a", 0.7042, 0.4371, 0.0063]], "relaxed_in": "r²SCAN+rVV10", "starting_structure": "a measured one from the Crystallography Open Database"}, "values": {"filled_shells": {"C 2p": {"electrons_per_atom": 2.7, "centre_eV": -5.46, "lower_mark_eV": -9.7, "upper_mark_eV": -1.5}, "H 1s": {"electrons_per_atom": 0.6, "centre_eV": -6.31, "lower_mark_eV": -10.0, "upper_mark_eV": -3.5}, "O 2p": {"electrons_per_atom": 4.4, "centre_eV": -5.04, "lower_mark_eV": -9.0, "upper_mark_eV": -1.5}, "N 2p": {"electrons_per_atom": 3.4, "centre_eV": -4.34, "lower_mark_eV": -8.9, "upper_mark_eV": -1.4}, "Br 4p": {"electrons_per_atom": 5.0, "centre_eV": -3.21, "lower_mark_eV": -6.3, "upper_mark_eV": -1.7}}, "shares_within_0.3_eV_of_the_valence_band_top_percent": {"C 2p": 62, "O 2p": 30, "N 2p": 4, "H 1s": 2, "the rest": 1}, "shares_within_0.3_eV_of_the_conduction_band_bottom_percent": {"C 2p": 82, "N 2p": 12, "O 2p": 2, "the rest": 3}, "shares_of_the_highest_filled_state_percent": {"C 2p": 62, "O 2p": 26, "N 2p": 9, "H 1s": 1, "the rest": 1}, "shares_of_the_lowest_empty_state_percent": {"C 2p": 83, "N 2p": 10, "O 2p": 3, "Br 4p": 1, "the rest": 3}}, "ground_state": {"method": "r²SCAN+rVV10", "program": "our DFT code", "energy_above_hull_meV_per_atom": 265, "magnetic_order": "none"}, "notes_on_the_results": {"notes": ["The remaining notes are on the crystal's structure and ground state.", "Its volume ends 7% smaller than in the measured structure from which it began. The calculation leaves out thermal and zero-point expansion."]}, "run_times": {"this_property": ["Our DFT code, r²SCAN+rVV10 single point with density of states (60 atoms, 54 k-points, 325-point k-mesh for the density of states): 2.3 min on 16 vCPUs (AMD EPYC)."]}}